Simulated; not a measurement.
{"formula": "Sc3Mg3CuGe2", "space_group": "P-62m", "property": "relaxed structure and formation energy", "method": {"name": "r²SCAN", "program": "dft", "known_error": "On alloys and other crystals with few anions or none in our tests, it missed measured formation enthalpies by 0.05 eV per atom and volumes by 1.5% on average. Its competing phases and elements may have used any of our builds. Put on one zero, their energies agreed within 0.13 meV per atom in nine of ten, but about one magnetic run in fifty ended in another state."}, "notes": ["A learned potential took the relaxation's first steps, and DFT finished it. No distortion of lower symmetry was looked for, except any that an order of spins or orbitals brings, so the crystal may be unstable against one.", "The hull is built from a list of measured and predicted phases of these elements, in the same method. Most of those were relaxed by a learned potential and then loosely by DFT, which in a few left the potential's cell as it was.", "In our tests the cohesive energies of 22 transition metals missed by 0.4 eV per atom on average, and a compound carries its elements' errors in proportion.", "The states at the Fermi level are averaged over about 0.1 eV.", "The formation energy is relative to hcp Sc (ferromagnetic in r²SCAN, unlike the real metal; the moments lower that metal by about 40 meV per Sc atom), hcp Mg, fcc Cu and diamond Ge.", "Our list of phases has no other structure of this formula, so none was compared."], "values": {"formation_energy_eV_per_atom": -0.548, "energy_above_hull_meV_per_atom": 0, "cohesive_energy_eV_per_atom": 3.76, "band_gap_eV": 0.0, "states_at_fermi_level_per_eV_per_atom": 0.29, "unenhanced_sommerfeld_coefficient_mJ_per_K2_per_mol_of_atoms": 0.68, "density_g_per_cm3": 4.06, "volume_Å3_per_atom": 18.94, "magnetic_order": "none", "dimensions_of_bonding": 3, "is_polar": false, "nearest_neighbours_Å": {"Mg–Cu": 2.64, "Mg–Ge": 2.69, "Sc–Cu": 2.9}, "neighbours": {"Sc": "1 Cu at 2.90 Å, 4 Ge at 2.91 Å, 6 Mg (2 at 3.12 and 4 at 3.23 Å) and 4 Sc at 3.64 Å", "Mg": "2 Cu at 2.64 Å, 2 Ge at 2.69 Å, 2 Mg at 2.95 Å and 6 Sc (2 at 3.12 and 4 at 3.23 Å)", "Cu": "6 Mg at 2.64 Å and 3 Sc at 2.90 Å", "Ge": "3 Mg at 2.69 Å and 6 Sc at 2.91 Å"}, "lowest_mixture_of_other_formulas": [{"formula": "Sc5Ge3", "space_group": "P6_3/mcm", "share_of_atoms": 0.444, "formation_energy_eV_per_atom": -0.919, "structure_is_from": "the Materials Project"}, {"formula": "Mg2Cu", "space_group": "Fddd", "share_of_atoms": 0.333, "formation_energy_eV_per_atom": -0.095, "structure_is_from": "the Materials Project"}, {"formula": "Sc2MgGe2", "space_group": "P4/mbm", "share_of_atoms": 0.139, "formation_energy_eV_per_atom": -0.77, "structure_is_by_analogy": true}, {"formula": "Mg", "share_of_atoms": 0.083}], "energy_above_that_mixture_meV_per_atom": -1}, "structure": {"cell": {"a": 6.979, "c": 4.041}, "sites": [["Sc", "3f", 0.4153, 0, 0], ["Mg", "3g", 0.7558, 0, 0.5], ["Cu", "1a", 0, 0, 0], ["Ge", "2d", "1/3", "2/3", 0.5]], "relaxed_in": "r²SCAN", "before_relaxation": {"source": "a guess, made by putting other elements into another crystal's structure, and relaxing or resizing it with learned potentials", "space_group": "P-62m", "cell": {"a": 7.004, "c": 4.019}, "sites": [["Sc", "3f", 0.4158, 0, 0], ["Mg", "3g", 0.7574, 0, 0.5], ["Cu", "1a", 0, 0, 0], ["Ge", "2d", "1/3", "2/3", 0.5]]}}, "notes_on_the_results": {"notes": ["The relaxed crystal is itself among the listed phases, one built by analogy with a form of Sc₃CuAl₃Ge₂.", "No lower state came from starting with parallel spins.", "It has no gap, as the valence and conduction bands overlap, by at least 0.32 eV."]}, "run_times": {"relaxation_and_ground_state": ["The learned potential PET-MAD, first guess at the structure, which DFT may not use (9 atoms): 17 s on 4 vCPUs (AMD EPYC).", "r²SCAN single point, 5 runs (9 atoms): from 8 s (225 k-points, light settings) to 23 s (588 k-points) on 4 vCPUs (AMD EPYC), summing to 89 s.", "r²SCAN relaxation (9 atoms, 243 k-points, 4 steps): 21 s on 4 vCPUs (AMD EPYC).", "r²SCAN single point with band energies, 2 runs (9 atoms, 360 k-points): 12 s (bands at 134 k-points) and 20 s (bands at 373 k-points) on 16 vCPUs (AMD EPYC).", "r²SCAN single point with band energies (9 atoms, 360 k-points, bands at 27 k-points): 23 s on 4 vCPUs (AMD EPYC).", "Together these used 19 vCPU-minutes."]}}